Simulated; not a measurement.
{"formula": "Y2Co15Ni2", "space_group": "R-3m", "property": "magnetic ground state among collinear orders", "method": {"name": "r²SCAN", "program": "dft", "known_error": "On metals of V to Ni other than oxides and halides in our tests, it told rightly whether a magnet has a net moment or is an antiferromagnet in 82 of 96, made strong magnets' net moments 14% too large on average, and gave moments to 13 of 22 that have no magnetic order. Its competing phases and elements may have used any of our builds. Put on one zero, their energies agreed within 0.13 meV per atom in nine of ten, but about one magnetic run in fifty ended in another state."}, "notes": ["The moments are spins alone, and a site's is that within a sphere whose radius is about 0.4 of its atom's shortest bond.", "A label such as Co1 counts that element's sites, in the structure's order.", "Moments that are too large can reverse the polarisation's sign, as they do in iron.", "r²SCAN puts the magnetic metals Cr, Fe and Co too low in energy beside many of their compounds, so one that has been made can seem unstable, most of all where that element is among its competing phases.", "In our tests r²SCAN made most magnetic metals' net moments too large, a few by over half. A weak moment can be several times too large, and even a large one may not be real."], "caution": "Some of these results are doubtful; see the notes after them.", "values": {"magnetic_order": "ferromagnetic", "kind_of_order_is_decided_in_this_method": true, "net_moment_μB_per_formula_unit": 26.38, "magnetisation_T": 1.29, "site_moments_μB": {"Y": -0.24, "Co1": 1.9, "Co2": 1.91, "Co3": 1.89, "Ni": 0.61}, "spin_polarisation_at_fermi_level_percent": -65, "list_of_orders": [{"order": "parallel spins", "energy_meV_per_magnetic_atom": 0}, {"order": "spins opposed in half of the Co1–Co2 pairs at 2.36 Å, none of the Co2–Co2 pairs at 2.37 Å and none of the Co1–Co3 pairs at 2.40 Å", "energy_meV_per_magnetic_atom": 159}, {"order": "spins opposed in half of the Co1–Co2 pairs at 2.36 Å, all of the Co2–Co2 pairs at 2.37 Å and none of the Co1–Co3 pairs at 2.40 Å", "energy_meV_per_magnetic_atom": 211}, {"order": "spins opposed in all of the Co1–Co2 pairs at 2.36 Å, none of the Co2–Co2 pairs at 2.37 Å and none of the Co1–Co3 pairs at 2.40 Å", "energy_meV_per_magnetic_atom": 239}]}, "structure": {"cell": {"a": 8.292, "c": 12.045}, "sites": [["Y", "6c", 0, 0, 0.3379], ["Co", "9d", 0.5, 0, 0.5], ["Co", "18f", 0.2863, 0, 0], ["Co", "18h", 0.1664, 0.8336, 0.1773], ["Ni", "6c", 0, 0, 0.0988]], "relaxed_in": "r²SCAN", "starting_structure": "a calculated one from the Alexandria database"}, "ground_state": {"method": "r²SCAN", "program": "dft", "energy_above_hull_meV_per_atom": 24}, "notes_on_the_results": {"notes": ["By their coarse meshes of k-points, the list's energies can be several meV off.", "The polarisation is averaged over about 0.1 eV, and is negative since it favours the minority spin.", "This is the lowest state found from 14 collinear starts. The list's distances and energies, per Co or Ni atom, are from rougher runs with fewer k-points, on the structure relaxed from parallel spins. With the two compared states relaxed and with the full k-points, the best other state lies 138 meV per Co or Ni atom higher. The list leaves out further states, from +222 up."]}}